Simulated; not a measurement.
{"formula": "Ce2AmN3", "space_group": "Immm", "property": "altermagnetism and spin splitting", "method": {"name": "r²SCAN", "program": "dft", "known_error": "Its classing of a given order agreed with a second analysis for all 137 antiferromagnets in our tests, so it is as sure as the calculated order and structure."}, "notes": ["These values belong to the calculated collinear order, which may well not be the real one, and another order would have others.", "The values leave out spin–orbit coupling.", "The remaining notes are on the crystal's structure and ground state.", "Nearly all the compounds of Am from which the hull is built are copies of like elements' compounds, so a missing competing phase is likelier than usual.", "r²SCAN leaves the 4f electron of trivalent Ce at the Fermi level, which can make an insulator a metal. A partly filled 4f shell has several states in r²SCAN, and a calculation can end in one that is up to 0.1 eV per atom above the lowest.", "A partly filled 5f shell has several states in r²SCAN, and a calculation can end in one that is up to 0.1 eV per atom above the lowest, with another gap and another ranking of the magnetic orders. In our tests, r²SCAN's volumes for metals with moments on americium ran from 4 to 15% too large. In our tests against measurement, r²SCAN bound trivalent americium too weakly, by about 0.8 eV for each Am atom, and tetravalent by 0.4. So it can make americium divalent where it really isn't.", "The moments on americium are the spins alone, without the orbital moment. In trivalent americium, the usual kind, the orbital moment cancels the spin, so americium may really have no moment.", "DFT can miss strong correlation in the 5f bands of americium, so the real states at the Fermi level may be quite different.", "r²SCAN can give a metal moments that are too large, or that the real one lacks, and can choose the wrong order."], "structure": {"cell": {"a": 3.563, "b": 5.073, "c": 10.704}, "sites": [["Ce", "4i", 0, 0, 0.334], ["Am", "2a", 0, 0, 0], ["N", "2d", 0.5, 0, 0.5], ["N", "4j", 0.5, 0, 0.1723]], "relaxed_in": "r²SCAN", "starting_structure": "a guess, made by putting other elements into another crystal's structure, with its cell estimated from like compounds, by learned potentials and a fit to DFT's volumes"}, "values": {"is_altermagnet": false, "largest_spin_moment_within_a_sphere_μB": 5.73}, "ground_state": {"method": "r²SCAN", "program": "dft", "energy_above_hull_meV_per_atom": 5, "magnetic_order": "antiferromagnetic"}, "notes_on_the_results": {"notes": ["In the calculated order, spins are parallel out to 5.07 Å, and opposed in 2/3 of the Am–Am pairs at 6.19 Å and in none at 7.13 Å. The real crystal's pattern can be another.", "It isn't an altermagnet, since a translation takes one spin's atoms to the other's, which makes the two spins' bands the same at every k-point. None of the orders that were searched is one."]}}